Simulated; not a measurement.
{"layers_of": "CN", "formula": "CN", "series": "Only the coverage changes.", "face": "W(110)", "about": "Part of a network of reactions for the thermal atomic layer deposition of W on itself. The slab was cut from the crystal at rev-vdW-DF2's lattice (a = 3.172 Å), and is 6.7 Å thick, with its lowest 50% of atoms held. In rev-vdW-DF2's tests of this slab with Cl, CO and an adatom, a finer k-mesh than the energies' moved an energy of adsorption by up to 0.04 eV (2.1%), a wider cell (where the site was the same) by 0.010 eV (0.5%), and more held layers by 0.02 eV (0.8%), where the percentages are of those energies' mean size.", "method": "Plane-wave PAW DFT in our DFT code. rev-vdW-DF2 made the structures and vibrations, from starts that learned potentials proposed, and r²SCAN+rVV10, optB88-vdW and RPBE are single points on those structures. optB88-vdW is close kin to rev-vdW-DF2, so their agreement shows little. RPBE has no dispersion, so it binds large fragments too weakly, to the slab and to each other. A star marks what is adsorbed. Energies are electronic, with no zero-point energy unless they say so. PET-MAD ran with D3 dispersion. The slab is W64, with its lowest 32 atoms held, in a cell of 1.14 nm² by 22.5 Å, with a dipole correction. Its k-mesh is 3×3 for structures and 3×3 for energies, which are extrapolated from a Gaussian smearing of 0.2 eV. Each energy had a search for lower electronic states. rev-vdW-DF2's also tested for a magnet, and the other methods have spin only where it found one. Each layer is the lowest that was found with every copy whole and touching the slab, and with no atom of the slab over about 1.8 Å from its site. It has to repeat with the cell, so an order that doesn't fit is missed. Copies may not come within bonding distance, of about 1.25 single bonds, except by metal, Si or B atoms, or as bare P. Nothing here tests a layer against breaking up, or against a compound of the film.", "known_errors": ["Against 9 binding energies of H, O and small molecules on Ru, Rh and Ir, derived from measurements, the mean absolute error was 0.33 eV (29% of the mean size) in rev-vdW-DF2, 0.49 (43%) in r²SCAN+rVV10, 0.33 (29%) in optB88-vdW and 0.29 (25%) in RPBE. In rev-vdW-DF2, all of them were too strong. RPBE's error is mostly that of NH₃ and two alkanes, which it binds too weakly or not at all. In rev-vdW-DF2, 7 differences between them of over 0.2 eV (0.61 on average) were 25% off, and 100% had the right sign. So rev-vdW-DF2 missed our pass mark (0.2 eV and 25%, with differences under 50% off and 85% right in sign). Trends between faces are barely tested. No measured case had a halogen, a precursor or a large ligand, or was on Mo or a compound.", "Against the 7 densest layers seen in vacuum on Ru and Rh, the mean absolute error was 0.10 of a layer (17% of the mean size) in rev-vdW-DF2, 0.14 (23%) in r²SCAN+rVV10, 0.10 (17%) in optB88-vdW and 0.08 (14%) in RPBE. Ours end where one more molecule binds by under 30 kT, partly at assumed temperatures, and Cl's and Br's were 56% and 31% too dense in rev-vdW-DF2, though slow sticking may limit the measured ones. Against 2 measured falls of binding with coverage on Ru, the mean absolute error was 0.18 eV (41% of the mean size) in rev-vdW-DF2, 0.15 (34%) in r²SCAN+rVV10, 0.18 (40%) in optB88-vdW and 0.07 (16%) in RPBE. So rev-vdW-DF2 met our pass mark (20% in the layers, and 0.2 eV and 50% in the falls). No measured case was of a large ligand, or on Mo or a compound.", "For 42 random fragments and faces, a search twice as long from another seed differed by 0.010 eV a copy on average over 216 counts (4% of their mean change with coverage), and 0.24 at worst, where no atom of the slab had moved by over 0.8 Å. Where one had, it was 0.037 eV a copy on average over 69 counts (11% of their mean change with coverage), and 0.23 at worst.", "In 54 random cases with no spin in the narrower cells, VASP's r²SCAN+rVV10 gave the changes in a copy's mean energy with coverage within 0.011 eV of this program's on average (2.4% of their mean size), and 0.05 eV at worst."], "search": "At each count the learned potential PET-MAD began 64 to 96 relaxations, of ordered and random arrangements and of changes to the lowest. Another learned potential also ranked the lowest, with short anneals. DFT relaxed up to 4 of each count, and a lower one may exist.", "reaction": "CH4(g) + NH3(g) → CN* + 3.5 H2(g)", "how_to_read": "A further copy's energy is the mean for those added since the row before. Structures have z from the clean slab's highest atom. Only the last listed copy vibrates, with everything else still, and it needn't be a typical one.", "clean_face_in_rev-vdW-DF2": {"sides_Å": [[10.99, 0.0], [-3.66, 10.36]], "repeats_of_its_smallest_cell": 16, "work_function_eV": 5.02, "highest_atoms_Å": "W 0.00 0.00 -2.17; W -0.92 2.59 -2.17; W -1.83 5.18 -2.17; W -2.75 7.77 -2.17; W 2.75 0.00 -2.17; W 1.83 2.59 -2.17; W 0.92 5.18 -2.17; W 0.00 7.77 -2.17; W 5.49 0.00 -2.17; W 4.58 2.59 -2.17; W 3.66 5.18 -2.17; W 2.75 7.77 -2.17; W 8.24 0.00 -2.17; W 7.32 2.59 -2.17; W 6.41 5.18 -2.17; W 5.49 7.77 -2.17; W 0.92 1.30 0.00; W 0.00 3.88 0.00; W -0.92 6.47 0.00; W -1.83 9.06 0.00; W 3.66 1.30 0.00; W 2.75 3.88 0.00; W 1.83 6.47 0.00; W 0.92 9.06 0.00; W 6.41 1.29 0.00; W 5.49 3.89 0.00; W 4.58 6.47 0.00; W 3.66 9.06 0.00; W 9.16 1.29 0.00; W 8.24 3.88 0.00; W 7.32 6.47 0.00; W 6.41 9.06 0.00"}, "layers": [{"copies": 1, "per_nm²": 0.9, "each_further_copy_eV": {"rev-vdW-DF2": 0.27, "r²SCAN+rVV10": 0.26, "optB88-vdW": 0.31, "RPBE": 0.93, "range": "0.67 eV, 151% of their mean size (0.05 eV without RPBE)", "signs": "agree"}, "in_rev-vdW-DF2": {"copies_by_their_bonds": {"C to 3 W; N to 3 W": 1}, "bonds_to_the_slab_Å": {"C–W": "2.05 to 2.23", "N–W": "2.07 to 2.25"}, "mean_bader_charge_e": -1.49, "work_function_eV": 5.07, "largest_move_of_a_slab_atom_Å": 0.12, "the_last_copy's_wavenumbers_cm-1": "328 402 413 448 507 1271", "structure_Å": "C -1.30 4.80 1.33; N -2.38 5.56 1.37"}}, {"copies": 2, "per_nm²": 1.8, "each_further_copy_eV": {"rev-vdW-DF2": 0.15, "r²SCAN+rVV10": 0.15, "optB88-vdW": 0.17, "RPBE": 0.82, "range": "0.67 eV, 208% of their mean size (0.02 eV without RPBE)", "signs": "agree"}, "mean_of_all_copies_eV": {"rev-vdW-DF2": 0.21, "r²SCAN+rVV10": 0.21, "optB88-vdW": 0.24, "RPBE": 0.88}, "in_rev-vdW-DF2": {"copies_by_their_bonds": {"C to 3 W; N to 3 W": 2}, "bonds_to_the_slab_Å": {"C–W": "2.04 to 2.24", "N–W": "2.07 to 2.26"}, "to_the_nearest_other_copy_Å": "6.34", "mean_bader_charge_e": -1.5, "work_function_eV": 5.07, "largest_move_of_a_slab_atom_Å": 0.12, "the_last_copy's_wavenumbers_cm-1": "330 407 418 449 508 1282", "structure_Å": "C 4.20 4.80 1.32; N 3.13 5.56 1.36; C 0.54 -0.38 1.33; N -0.54 0.38 1.36"}}, {"copies": 3, "per_nm²": 2.6, "each_further_copy_eV": {"rev-vdW-DF2": 0.33, "r²SCAN+rVV10": 0.39, "optB88-vdW": 0.37, "RPBE": 1.04, "range": "0.71 eV, 133% of their mean size (0.06 eV without RPBE)", "signs": "agree"}, "mean_of_all_copies_eV": {"rev-vdW-DF2": 0.25, "r²SCAN+rVV10": 0.27, "optB88-vdW": 0.29, "RPBE": 0.93}, "in_rev-vdW-DF2": {"copies_by_their_bonds": {"C to 3 W; N to 3 W": 3}, "bonds_to_the_slab_Å": {"C–W": "2.05 to 2.23", "N–W": "2.08 to 2.26"}, "to_the_nearest_other_copy_Å": "4.48", "mean_bader_charge_e": -1.48, "work_function_eV": 5.08, "largest_move_of_a_slab_atom_Å": 0.11, "the_last_copy's_wavenumbers_cm-1": "331 404 413 454 508 1277", "structure_Å": "C 9.69 4.80 1.34; N 8.63 5.57 1.37; C 4.19 4.80 1.37; N 3.12 5.56 1.41; C 2.37 9.98 1.34; N 1.29 10.73 1.37"}}, {"copies": 4, "per_nm²": 3.5, "each_further_copy_eV": {"rev-vdW-DF2": 0.33, "r²SCAN+rVV10": 0.4, "optB88-vdW": 0.36, "RPBE": 1.05, "range": "0.72 eV, 135% of their mean size (0.07 eV without RPBE)", "signs": "agree"}, "mean_of_all_copies_eV": {"rev-vdW-DF2": 0.27, "r²SCAN+rVV10": 0.3, "optB88-vdW": 0.3, "RPBE": 0.96}, "in_rev-vdW-DF2": {"copies_by_their_bonds": {"C to 3 W; N to 3 W": 4}, "bonds_to_the_slab_Å": {"C–W": "2.05 to 2.23", "N–W": "2.08 to 2.26"}, "to_the_nearest_other_copy_Å": "4.49", "mean_bader_charge_e": -1.46, "work_function_eV": 5.08, "largest_move_of_a_slab_atom_Å": 0.08, "the_last_copy's_wavenumbers_cm-1": "329 401 410 456 508 1282", "structure_Å": "C 8.78 -0.38 1.36; N 7.71 0.38 1.39; C 6.95 4.80 1.36; N 5.87 5.56 1.39; C 1.45 4.80 1.36; N 0.38 5.56 1.39; C 3.28 -0.38 1.36; N 2.21 0.38 1.39"}}, {"copies": 5, "per_nm²": 4.4, "each_further_copy_eV": {"rev-vdW-DF2": 0.95, "r²SCAN+rVV10": 1.05, "optB88-vdW": 0.99, "RPBE": 1.68, "range": "0.73 eV, 63% of their mean size (0.10 eV without RPBE)", "signs": "agree"}, "mean_of_all_copies_eV": {"rev-vdW-DF2": 0.41, "r²SCAN+rVV10": 0.45, "optB88-vdW": 0.44, "RPBE": 1.1}, "in_rev-vdW-DF2": {"copies_by_their_bonds": {"C to 3 W; N to 3 W": 5}, "bonds_to_the_slab_Å": {"C–W": "2.03 to 2.25", "N–W": "2.06 to 2.29"}, "to_the_nearest_other_copy_Å": "3.20 to 3.31", "mean_bader_charge_e": -1.41, "work_function_eV": 5.12, "largest_move_of_a_slab_atom_Å": 0.25, "the_last_copy's_wavenumbers_cm-1": "313 400 428 456 499 1329", "structure_Å": "C 3.30 -0.36 1.35; N 2.24 0.41 1.39; C 6.93 4.78 1.35; N 5.86 5.53 1.39; C 5.01 10.05 1.41; N 3.95 10.80 1.42; C -3.27 8.14 1.45; N -2.22 7.40 1.52; C 0.46 5.50 1.38; N 1.52 4.75 1.42"}}, {"copies": 6, "per_nm²": 5.3, "each_further_copy_eV": {"rev-vdW-DF2": 0.97, "r²SCAN+rVV10": 1.06, "optB88-vdW": 1.01, "RPBE": 1.71, "range": "0.74 eV, 62% of their mean size (0.09 eV without RPBE)", "signs": "agree"}, "mean_of_all_copies_eV": {"rev-vdW-DF2": 0.5, "r²SCAN+rVV10": 0.55, "optB88-vdW": 0.54, "RPBE": 1.21}, "in_rev-vdW-DF2": {"copies_by_their_bonds": {"C to 3 W; N to 3 W": 6}, "bonds_to_the_slab_Å": {"C–W": "2.04 to 2.27", "N–W": "2.07 to 2.31"}, "to_the_nearest_other_copy_Å": "3.19 to 3.21", "mean_bader_charge_e": -1.38, "work_function_eV": 5.16, "largest_move_of_a_slab_atom_Å": 0.24, "the_last_copy's_wavenumbers_cm-1": "329 384 440 480 494 1386", "structure_Å": "C 5.17 9.90 1.37; N 4.10 10.65 1.46; C 1.42 4.87 1.38; N 0.36 5.62 1.41; C 6.88 4.90 1.41; N 5.81 5.64 1.41; C -1.40 10.66 1.38; N -0.34 9.90 1.41; C 5.12 2.19 1.44; N 4.08 2.96 1.51; C -1.43 2.97 1.46; N -0.39 2.20 1.53"}}, {"copies": 7, "per_nm²": 6.1, "each_further_copy_eV": {"rev-vdW-DF2": 1.14, "r²SCAN+rVV10": 1.25, "optB88-vdW": 1.19, "RPBE": 1.92, "range": "0.78 eV, 57% of their mean size (0.11 eV without RPBE)", "signs": "agree"}, "mean_of_all_copies_eV": {"rev-vdW-DF2": 0.59, "r²SCAN+rVV10": 0.65, "optB88-vdW": 0.63, "RPBE": 1.31}, "in_rev-vdW-DF2": {"copies_by_their_bonds": {"C to 3 W; N to 3 W": 7}, "bonds_to_the_slab_Å": {"C–W": "2.02 to 2.26", "N–W": "2.07 to 2.30"}, "to_the_nearest_other_copy_Å": "3.15 to 3.21", "mean_bader_charge_e": -1.35, "work_function_eV": 5.17, "largest_move_of_a_slab_atom_Å": 0.23, "the_last_copy's_wavenumbers_cm-1": "314 386 443 466 500 1403", "structure_Å": "C 4.93 0.36 1.40; N 5.97 -0.38 1.48; C -0.46 0.32 1.42; N 0.60 -0.43 1.40; C 1.29 3.00 1.40; N 2.32 2.22 1.46; C 4.93 8.14 1.40; N 6.00 7.43 1.46; C 4.13 4.85 1.40; N 3.07 5.60 1.41; C 7.84 2.23 1.46; N 6.79 2.97 1.55; C 8.62 5.59 1.40; N 9.68 4.86 1.48"}}, {"copies": 8, "per_nm²": 7.0, "each_further_copy_eV": {"rev-vdW-DF2": 1.07, "r²SCAN+rVV10": 1.2, "optB88-vdW": 1.11, "RPBE": 1.84, "range": "0.77 eV, 59% of their mean size (0.13 eV without RPBE)", "signs": "agree"}, "mean_of_all_copies_eV": {"rev-vdW-DF2": 0.65, "r²SCAN+rVV10": 0.72, "optB88-vdW": 0.69, "RPBE": 1.37}, "in_rev-vdW-DF2": {"copies_by_their_bonds": {"C to 3 W; N to 3 W": 8}, "bonds_to_the_slab_Å": {"C–W": "2.03 to 2.23", "N–W": "2.09 to 2.28"}, "to_the_nearest_other_copy_Å": "3.15", "mean_bader_charge_e": -1.33, "work_function_eV": 5.23, "largest_move_of_a_slab_atom_Å": 0.19, "the_last_copy's_wavenumbers_cm-1": "337 382 447 488 502 1398", "structure_Å": "C -2.24 7.41 1.42; N -3.29 8.15 1.48; C 5.09 2.23 1.42; N 4.03 2.97 1.48; C 10.58 2.23 1.42; N 9.53 2.97 1.48; C 3.26 7.41 1.42; N 2.20 8.15 1.48; C 5.90 5.54 1.42; N 6.95 4.80 1.48; C -1.43 10.72 1.42; N -0.37 9.98 1.48; C 4.07 10.72 1.42; N 5.12 9.98 1.48; C 0.41 5.54 1.42; N 1.46 4.80 1.48"}}, {"copies": 9, "per_nm²": 7.9, "each_further_copy_eV": {"rev-vdW-DF2": 4.35, "r²SCAN+rVV10": 4.75, "optB88-vdW": 4.17, "RPBE": 4.89, "range": "0.72 eV, 16% of their mean size (0.58 eV without RPBE)", "signs": "agree"}, "mean_of_all_copies_eV": {"rev-vdW-DF2": 1.06, "r²SCAN+rVV10": 1.17, "optB88-vdW": 1.08, "RPBE": 1.77}, "in_rev-vdW-DF2": {"copies_by_their_bonds": {"C to 3 W; N to 3 W": 7, "C to 2 W": 1, "C to 3 W; N to 2 W": 1}, "bonds_to_the_slab_Å": {"C–W": "2.01 to 2.48", "N–W": "2.05 to 2.32"}, "to_the_nearest_other_copy_Å": "2.58 to 3.13", "mean_bader_charge_e": -1.17, "work_function_eV": 5.88, "largest_move_of_a_slab_atom_Å": 0.32, "the_last_copy_is_bonded": "C to 3 W; N to 2 W", "the_last_copy's_wavenumbers_cm-1": "285 321 438 455 523 1619", "structure_Å": "C 6.55 8.07 2.09; N 6.44 7.78 3.22; C 9.53 2.97 1.40; N 10.58 2.22 1.46; C 3.27 7.39 1.38; N 2.21 8.14 1.42; C 8.72 -0.30 1.37; N 7.65 0.40 1.46; C 1.46 4.79 1.41; N 0.43 5.55 1.48; C 6.87 4.71 1.40; N 5.82 5.44 1.44; C -1.40 10.75 1.41; N -0.31 10.06 1.42; C 4.08 2.92 1.42; N 5.11 2.17 1.49; C -1.93 7.66 1.58; N -2.13 6.50 2.00"}}], "denser_layers": "The search stopped once further copies bound over 3.5 eV more weakly than a lone one on PET-MAD. Beyond 8 in the cell further copies bind over 3.5 eV more weakly than a lone one in rev-vdW-DF2, so those rows are forced packings. A real layer may saturate well before that.", "whether_the_methods_agree_on_further_copies": {"margin_eV": 0.05, "on_each_member's_sign": {"agree": 9, "disagree": 0}, "on_each_pair's_order": {"agree": 34, "disagree": 0, "too_close_to_tell": 2}}, "run_times": ["a search for a fragment's layers with the learned potential PET-MAD (82 atoms): 908 s on 16 vCPUs (Intel Xeon).", "anneals by molecular dynamics, and relaxations with a learned potential, and not DFT, 9 runs (66 to 82 atoms): 105 to 172 s each on one shared H100.", "relaxations with a learned potential, and not DFT, 9 runs (66 to 82 atoms): 1 to 2 s each on one shared H100.", "rev-vdW-DF2 relaxation of a slab in our DFT code, 36 runs (64 to 82 atoms): 48 to 570 s each on 16 vCPUs (AMD EPYC, Intel Xeon).", "rev-vdW-DF2 single point on a slab in our DFT code, with a search for lower electronic states, 11 runs (64 to 82 atoms): 35 to 1,380 s each on 16 vCPUs (AMD EPYC, Intel Xeon).", "r²SCAN+rVV10 single point on a slab in our DFT code, with a search for lower electronic states, 10 runs (64 to 82 atoms): 105 to 545 s each on 16 vCPUs (AMD EPYC, Intel Xeon).", "optB88-vdW single point on a slab in our DFT code, with a search for lower electronic states, 10 runs (64 to 82 atoms): 41 to 168 s each on 16 vCPUs (AMD EPYC, Intel Xeon).", "RPBE single point on a slab in our DFT code, with a search for lower electronic states, 10 runs (64 to 82 atoms): 36 to 165 s each on 16 vCPUs (AMD EPYC, Intel Xeon).", "rev-vdW-DF2 force constants of an adsorbate by finite differences in our DFT code, 9 runs (66 to 82 atoms): 286 to 1,501 s each on 16 vCPUs (AMD EPYC, Intel Xeon)."]}